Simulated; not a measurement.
{"material": "LaOs₂ on CdS(0001)", "family": "metallic compounds on III–V and II–VI semiconductors", "design": {"semiconductor": "CdS", "face": "(0001)", "contact": "LaOs2"}, "name": "LaOs₂ on CdS(0001)", "semiconductor": "CdS", "semiconductor_face": "(0001)", "contact": "LaOs2", "contact_structure": "relaxed from COD 1537874", "contact_space_group": "Fd-3m", "spin": "none, so any magnetic order is left out", "terminating_element": null, "segregated_element": null, "method": "Periodic cells of alternating semiconductor and contact, each with two interfaces and its own orientation of the contact, which takes the strain. The learned potential PET-MAD chose each cell's endings and arrangement. Our DFT code then relaxed all but the semiconductor's middle in r²SCAN (PAW, 480 eV). A barrier joins r²SCAN's Fermi level to the bulk's HSE06 band edges through the electrostatic potential in that middle, with spin–orbit coupling in the valence edge. It is the named face's, and the interface energy is the mean of that face's and the opposite one's. The interface energy is against the bulk semiconductor and the strained contact, whose strain energy is the learned potential's, at the chemical potentials given, which are in the middle of any range that is left free, and against the pure element for any added atoms. That with no reservoir has each cell at the potentials that favour it least, of those that the two crystals allow. A relaxation has settled once its forces are under 0.12 eV/Å and the next step promises under 0.03 eV, or once they are under 0.35 eV/Å and two steps have gained under 0.03 eV.", "check_against_measurements": {"summary": "This method failed its comparison with measurements on such contacts. Against 47 published barriers of cleanly laid contacts on III–V crystals, nearly all pure metals and two on an antimony-covered face, it was 0.30 eV off (root mean square), and 0.19 eV too low on average. The difference between two contacts on one crystal was 0.22 eV off, which is worse than the 0.17 eV of predicting none, though the difference between two semiconductors under one metal did beat that. These compounds, the ordered alloys and interface energies are unchecked. So these values are this method's, and aren't known to be a real contact's.", "properties": {}}, "notes": ["on this polar face the barrier is rough, as the potential's slope in the semiconductor's middle is followed in a straight line to the face", "every interface is clean and at 0 K; the search lets the outer 3 to 4 Å of each crystal mix, which for a reactive metal can take up most or all of the contact, as that may be only 11 Å thick", "the search is short and can miss the lowest arrangement, and the barriers have no image lowering or band bending", "the k-mesh is shifted to leave out the zone's centre, so states at a band's very edge aren't sampled; a negative barrier means that the Fermi level lies in the band, and its size is rough", "VASP supplied the band edges' small steps from the k-mesh to the true extrema, and the spin–orbit shift", "the search could add or remove outer atoms, so the element that meets the contact needn't be the one that usually ends this face", "the comparison with measurements above has no II–VI crystal; in a separate one, electron barriers on ZnS, ZnTe and CdTe were nearly 0.4 eV too low"], "caution": "Some of these results are doubtful; see the notes after them.", "electron_barrier_eV": -0.45, "hole_barrier_eV": 2.62, "hse06_band_gap_eV": 2.16, "interface_energy_J_per_m2": -1.71, "interface_energy_with_no_reservoir_J_per_m2": -1.13, "values_are": "means over the cells", "cells_without_a_result": 0, "barrier_standard_error_eV": 0.14, "barrier_standard_error_is": "from the 0.14 eV by which such a contact's cells usually scatter", "chemical_potentials_against_the_elements_eV": {"Cd": -0.81, "S": -0.81, "La": -0.05, "Os": -0.02}, "cells": [{"contact_face": "(111)", "contact_strains_percent": [1.0, 1.0], "area_angstrom2": 105.4, "formula": "Cd49La34Os52S58", "electron_barrier_eV": -0.45, "hole_barrier_eV": 2.62, "interface_energy_J_per_m2": -1.71, "rough_electron_barrier_at_the_opposite_face_eV": 0.29, "depth_of_the_deepest_atom_whose_bonding_differs_from_the_bulks_angstrom": 3.7, "k_mesh": [4, 4, 1], "largest_force_eV_per_angstrom": 0.134, "relaxation_settled": false, "thickest_mixed_layer_angstrom": 3.8, "contact_atoms": 86, "contact_atoms_over_3.6_angstrom_from_the_semiconductors": 57, "structure_from_the_learned_potential": {"lattice_angstrom": [[-2.085, 10.835, 0.0], [-8.341, -7.223, 0.0], [-0.656, 3.344, 43.287]], "species": ["Os", "Os", "Os", "Os", "Os", "Os", "Os", "Os", "Os", "Os", "Os", "Os", "La", "Os", "Os", "Os", "Os", "La", "La", "La", "Cd", "La", "La", "S", "S", "S", "Cd", "S", "S", "S", "La", "S", "La", "La", "S", "Cd", "Cd", "Cd", "Cd", "Cd", "S", "S", "S", "S", "S", "S", "S", "Cd", "Cd", "Cd", "Cd", "Cd", "Cd", "Cd", "S", "S", "S", "S", "S", "S", "S", "Cd", "Cd", "Cd", "Cd", "Cd", "Cd", "Cd", "S", "S", "S", "S", "S", "S", "S", "Cd", "Cd", "Cd", "Cd", "Cd", "Cd", "Cd", "S", "S", "S", "S", "S", "S", "S", "Cd", "Cd", "Cd", "Cd", "Cd", "Cd", "Cd", "S", "S", "S", "S", "S", "S", "S", "Cd", "Cd", "Cd", "Cd", "Cd", "Cd", "Cd", "Cd", "Cd", "Cd", "S", "S", "S", "S", "S", "S", "S", "Cd", "Cd", "Cd", "Cd", "La", "S", "La", "S", "S", "S", "S", "S", "S", "S", "La", "La", "La", "La", "Os", "Os", "Os", "Os", "La", "La", "La", "Os", "Os", "Os", "Os", "Os", "Os", "Os", "Os", "Os", "Os", "Os", "Os", "La", "La", "La", "La", "Os", "Os", "Os", "Os", "La", "La", "La", "La", "Os", "Os", "Os", "Os", "Os", "Os", "Os", "Os", "Os", "Os", "Os", "Os", "La", "La", "La", "La", "Os", "Os", "Os", "Os", "La", "La", "La", "La"], "cartesian_positions_angstrom": [[-6.909, 4.552, -18.262], [-4.961, 6.261, -18.266], [-2.675, 8.145, -18.188], [-5.267, -3.79, -18.142], [-9.057, 2.614, -18.154], [-2.05, 5.212, -18.138], [-3.919, 0.701, -18.098], [-1.031, -0.199, -18.115], [-1.573, 2.703, -18.09], [-6.311, 1.553, -18.114], [-5.79, -0.956, -17.93], [-8.007, -2.883, -17.939], [-4.388, 3.576, -16.537], [-3.32, 6.478, -16.448], [-2.193, 1.08, -16.361], [-7.352, 2.938, -16.364], [-6.329, -2.584, -16.186], [-8.69, 0.092, -16.111], [-2.943, -1.892, -16.053], [-7.314, -5.796, -15.994], [-6.391, 6.051, -15.604], [-1.295, 4.037, -14.923], [-5.266, 0.463, -14.697], [-1.296, 1.227, -14.246], [-7.617, 2.06, -14.209], [-7.215, -1.77, -14.156], [-3.878, 6.378, -13.849], [-4.148, 3.219, -13.808], [-3.524, -1.305, -13.082], [-6.691, -5.756, -12.614], [-5.613, -3.16, -12.163], [-1.734, 7.935, -12.301], [-6.408, 3.573, -12.089], [-0.551, -0.218, -11.988], [-5.331, 6.096, -11.806], [-2.818, 2.192, -11.725], [-7.717, -0.372, -11.367], [-9.038, -3.082, -11.212], [-4.959, 0.419, -11.234], [-3.342, 7.172, -10.657], [-6.253, -3.608, -9.162], [-0.015, 0.008, -9.114], [-6.292, 3.556, -9.086], [-2.073, 3.616, -8.886], [-4.206, -0.063, -8.822], [-8.333, 0.005, -8.83], [-4.152, 7.224, -8.399], [-6.375, 5.934, -8.085], [-8.3, -4.822, -8.066], [-4.216, 2.401, -8.056], [-8.363, 2.426, -8.051], [-6.285, -1.304, -8.011], [-2.034, -1.08, -8.004], [-1.952, 5.925, -7.948], [-8.341, -4.816, -5.5], [-2.085, 6.019, -5.5], [-6.256, -1.204, -5.5], [-8.341, 2.408, -5.5], [-2.085, -1.204, -5.5], [-4.17, 2.408, -5.5], [-6.256, 6.019, -5.5], [-6.256, -3.612, -4.666], [-8.341, 0.0, -4.666], [-4.17, 0.0, -4.666], [-6.256, 3.612, -4.666], [0.0, 0.0, -4.666], [-2.085, 3.612, -4.666], [-4.17, 7.223, -4.666], [-6.256, -3.612, -2.112], [-8.341, 0.0, -2.112], [-4.17, 0.0, -2.112], [-6.256, 3.612, -2.112], [0.0, 0.0, -2.112], [-2.085, 3.612, -2.112], [-4.17, 7.223, -2.112], [-8.341, -4.816, -1.277], [-2.085, 6.019, -1.277], [-6.256, -1.204, -1.277], [-8.341, 2.408, -1.277], [-2.085, -1.204, -1.277], [-4.17, 2.408, -1.277], [-6.256, 6.019, -1.277], [-8.341, -4.816, 1.277], [-2.085, 6.019, 1.277], [-6.256, -1.204, 1.277], [-8.341, 2.408, 1.277], [-2.085, -1.204, 1.277], [-4.17, 2.408, 1.277], [-6.256, 6.019, 1.277], [-6.256, -3.612, 2.112], [-8.341, 0.0, 2.112], [-4.17, 0.0, 2.112], [-6.256, 3.612, 2.112], [0.0, 0.0, 2.112], [-2.085, 3.612, 2.112], [-4.17, 7.223, 2.112], [-6.256, -3.612, 4.666], [-8.341, 0.0, 4.666], [-4.17, 0.0, 4.666], [-6.256, 3.612, 4.666], [0.0, 0.0, 4.666], [-2.085, 3.612, 4.666], [-4.17, 7.223, 4.666], [-8.341, -4.816, 5.5], [-2.085, 6.019, 5.5], [-6.256, -1.204, 5.5], [-8.341, 2.408, 5.5], [-2.085, -1.204, 5.5], [-4.17, 2.408, 5.5], [-6.256, 6.019, 5.5], [-2.344, 3.868, 8.655], [-8.288, -7.03, 8.319], [-6.198, -3.524, 8.205], [-1.912, -1.271, 8.058], [-6.234, 5.885, 8.165], [-6.358, -1.068, 8.067], [-8.32, 2.427, 8.12], [-4.085, 2.037, 8.048], [-8.461, -4.592, 8.118], [-2.12, 6.303, 8.001], [-6.07, 3.326, 8.816], [-4.094, -0.404, 8.99], [-8.39, 0.041, 9.096], [-3.765, 4.417, 10.883], [-3.518, 7.677, 10.214], [-4.13, -2.319, 10.813], [-6.717, 5.836, 11.106], [-6.226, 3.038, 11.578], [-9.301, 0.196, 11.538], [-1.334, -0.589, 12.016], [-7.192, -5.063, 12.084], [-2.012, 3.329, 12.396], [-5.973, -0.447, 12.575], [-4.32, 6.134, 12.824], [-8.97, 2.958, 12.939], [-3.821, 1.186, 13.134], [-7.969, -2.307, 13.075], [-4.102, -2.576, 13.928], [-1.713, -0.915, 14.293], [-2.867, 4.41, 14.364], [-6.078, -4.698, 14.153], [-6.908, 0.666, 14.426], [-5.885, 4.033, 14.414], [-2.074, 7.34, 14.342], [-9.0, -5.333, 14.52], [-8.149, 2.13, 16.115], [-5.293, 1.167, 16.148], [-7.632, -0.906, 16.12], [-9.532, -2.518, 16.169], [-3.375, 2.793, 16.19], [-2.896, 0.246, 16.186], [-10.562, 2.761, 16.259], [-6.996, -3.356, 16.125], [-8.419, 4.619, 16.205], [-4.249, 8.281, 16.359], [-6.491, 6.369, 16.396], [-3.981, 5.754, 16.308], [-4.908, -1.611, 17.673], [-9.048, -5.244, 17.871], [-5.95, 3.754, 17.944], [-10.105, 0.159, 17.934], [-9.111, 3.206, 18.504], [-4.996, 6.848, 18.53], [-8.005, -2.225, 18.51], [-3.82, 1.395, 18.532], [-6.018, -4.702, 19.039], [-1.834, -1.076, 19.042], [-7.025, 0.729, 18.928], [-2.858, 4.348, 18.976], [-9.551, 1.821, 20.769], [-5.379, 5.418, 20.789], [-8.603, -3.602, 20.732], [-4.443, 0.014, 20.698], [-7.48, 3.345, 20.714], [-3.292, 6.972, 20.741], [-6.42, -1.979, 20.573], [-2.24, 1.627, 20.632], [-8.153, -6.52, 20.687], [-3.995, -2.885, 20.635], [-9.188, -1.105, 20.691], [-5.043, 2.51, 20.702], [-6.008, -4.641, 22.378], [-1.819, -1.015, 22.38], [-7.042, 0.751, 22.448], [-2.858, 4.357, 22.429], [-10.155, 0.25, 22.804], [-5.975, 3.891, 22.798], [-9.056, -5.179, 22.782], [-4.892, -1.559, 22.718], [-9.067, 3.209, 23.592], [-4.926, 6.842, 23.486], [-8.053, -2.161, 23.547], [-3.903, 1.458, 23.544]]}, "structure_relaxed_in_r2scan": {"lattice_angstrom": [[-2.085, 10.835, 0.0], [-8.341, -7.223, 0.0], [-0.53, 3.174, 43.39]], "species": ["Os", "Os", "Os", "Os", "Os", "Os", "Os", "Os", "Os", "Os", "Os", "Os", "La", "Os", "Os", "Os", "Os", "La", "La", "La", "Cd", "La", "La", "S", "S", "S", "Cd", "S", "S", "S", "La", "S", "La", "La", "S", "Cd", "Cd", "Cd", "Cd", "Cd", "S", "S", "S", "S", "S", "S", "S", "Cd", "Cd", "Cd", "Cd", "Cd", "Cd", "Cd", "S", "S", "S", "S", "S", "S", "S", "Cd", "Cd", "Cd", "Cd", "Cd", "Cd", "Cd", "S", "S", "S", "S", "S", "S", "S", "Cd", "Cd", "Cd", "Cd", "Cd", "Cd", "Cd", "S", "S", "S", "S", "S", "S", "S", "Cd", "Cd", "Cd", "Cd", "Cd", "Cd", "Cd", "S", "S", "S", "S", "S", "S", "S", "Cd", "Cd", "Cd", "Cd", "Cd", "Cd", "Cd", "Cd", "Cd", "Cd", "S", "S", "S", "S", "S", "S", "S", "Cd", "Cd", "Cd", "Cd", "La", "S", "La", "S", "S", "S", "S", "S", "S", "S", "La", "La", "La", "La", "Os", "Os", "Os", "Os", "La", "La", "La", "Os", "Os", "Os", "Os", "Os", "Os", "Os", "Os", "Os", "Os", "Os", "Os", "La", "La", "La", "La", "Os", "Os", "Os", "Os", "La", "La", "La", "La", "Os", "Os", "Os", "Os", "Os", "Os", "Os", "Os", "Os", "Os", "Os", "Os", "La", "La", "La", "La", "Os", "Os", "Os", "Os", "La", "La", "La", "La"], "cartesian_positions_angstrom": [[-7.065, 4.47, -18.358], [-5.093, 6.154, -18.385], [-2.9, 7.983, -18.257], [-5.407, -3.856, -18.184], [-9.179, 2.58, -18.25], [-2.3, 5.134, -18.25], [-4.073, 0.556, -18.116], [-1.122, -0.363, -18.236], [-1.739, 2.681, -18.122], [-6.557, 1.471, -18.273], [-5.938, -1.018, -17.942], [-8.157, -2.892, -17.962], [-4.542, 3.407, -16.78], [-3.469, 6.387, -16.476], [-2.258, 0.926, -16.526], [-7.522, 2.869, -16.459], [-6.478, -2.671, -16.215], [-8.781, 0.003, -16.233], [-3.132, -2.081, -16.165], [-7.452, -5.871, -16.026], [-6.524, 5.856, -15.737], [-1.504, 3.992, -14.973], [-5.247, 0.372, -14.594], [-1.58, 1.122, -14.334], [-7.626, 1.924, -14.329], [-7.346, -1.873, -14.193], [-4.244, 6.179, -13.915], [-4.351, 3.256, -13.959], [-3.622, -1.508, -13.087], [-6.838, -5.868, -12.734], [-5.773, -3.254, -12.168], [-1.655, 8.182, -12.143], [-6.6, 3.427, -12.097], [-0.761, -0.153, -11.928], [-5.477, 5.958, -11.719], [-2.996, 2.275, -11.949], [-7.813, -0.571, -11.32], [-9.262, -3.11, -11.313], [-5.017, 0.382, -11.274], [-3.443, 7.17, -10.865], [-6.233, -3.638, -9.144], [-0.019, 0.045, -9.074], [-6.303, 3.532, -9.086], [-2.091, 3.625, -8.871], [-4.189, -0.068, -8.847], [-8.308, 0.005, -8.761], [-4.14, 7.235, -8.518], [-6.332, 5.925, -8.131], [-8.312, -4.784, -8.091], [-4.212, 2.385, -8.091], [-8.376, 2.425, -8.074], [-6.258, -1.319, -8.041], [-2.029, -1.096, -8.02], [-1.972, 5.961, -7.985], [-8.341, -4.816, -5.5], [-2.085, 6.019, -5.5], [-6.256, -1.204, -5.5], [-8.341, 2.408, -5.5], [-2.085, -1.204, -5.5], [-4.17, 2.408, -5.5], [-6.256, 6.019, -5.5], [-6.256, -3.612, -4.666], [-8.341, 0.0, -4.666], [-4.17, 0.0, -4.666], [-6.256, 3.612, -4.666], [0.0, 0.0, -4.666], [-2.085, 3.612, -4.666], [-4.17, 7.223, -4.666], [-6.256, -3.612, -2.112], [-8.341, 0.0, -2.112], [-4.17, 0.0, -2.112], [-6.256, 3.612, -2.112], [0.0, 0.0, -2.112], [-2.085, 3.612, -2.112], [-4.17, 7.223, -2.112], [-8.341, -4.816, -1.277], [-2.085, 6.019, -1.277], [-6.256, -1.204, -1.277], [-8.341, 2.408, -1.277], [-2.085, -1.204, -1.277], [-4.17, 2.408, -1.277], [-6.256, 6.019, -1.277], [-8.341, -4.816, 1.277], [-2.085, 6.019, 1.277], [-6.256, -1.204, 1.277], [-8.341, 2.408, 1.277], [-2.085, -1.204, 1.277], [-4.17, 2.408, 1.277], [-6.256, 6.019, 1.277], [-6.256, -3.612, 2.112], [-8.341, 0.0, 2.112], [-4.17, 0.0, 2.112], [-6.256, 3.612, 2.112], [0.0, 0.0, 2.112], [-2.085, 3.612, 2.112], [-4.17, 7.223, 2.112], [-6.256, -3.612, 4.666], [-8.341, 0.0, 4.666], [-4.17, 0.0, 4.666], [-6.256, 3.612, 4.666], [0.0, 0.0, 4.666], [-2.085, 3.612, 4.666], [-4.17, 7.223, 4.666], [-8.341, -4.816, 5.5], [-2.085, 6.019, 5.5], [-6.256, -1.204, 5.5], [-8.341, 2.408, 5.5], [-2.085, -1.204, 5.5], [-4.17, 2.408, 5.5], [-6.256, 6.019, 5.5], [-2.257, 3.885, 8.761], [-8.326, -6.959, 8.576], [-6.05, -3.418, 8.541], [-1.879, -1.256, 8.062], [-6.188, 5.759, 8.115], [-6.4, -0.995, 8.011], [-8.374, 2.447, 8.124], [-3.981, 2.013, 8.004], [-8.337, -4.534, 8.122], [-2.128, 6.288, 7.965], [-6.04, 3.212, 8.695], [-4.098, -0.427, 8.945], [-8.437, 0.05, 9.117], [-3.805, 4.143, 10.936], [-3.667, 7.528, 10.155], [-4.406, -2.558, 10.56], [-6.864, 5.566, 11.063], [-6.179, 2.811, 11.48], [-9.424, -0.009, 11.5], [-1.536, -0.826, 11.916], [-7.341, -5.417, 12.024], [-2.125, 3.075, 12.516], [-6.08, -0.678, 12.44], [-4.518, 6.07, 12.607], [-9.088, 2.65, 12.91], [-3.845, 0.85, 13.202], [-7.962, -2.657, 13.108], [-4.242, -2.821, 13.933], [-1.753, -1.26, 14.202], [-2.827, 3.989, 14.571], [-6.155, -5.008, 14.064], [-6.93, 0.348, 14.366], [-5.857, 3.781, 14.338], [-2.193, 6.954, 14.296], [-8.995, -5.665, 14.628], [-8.178, 1.859, 15.922], [-5.374, 0.845, 16.098], [-7.55, -1.274, 16.035], [-9.546, -2.786, 16.276], [-3.391, 2.373, 16.303], [-2.842, -0.076, 16.145], [-10.582, 2.431, 16.141], [-6.896, -3.647, 16.114], [-8.41, 4.324, 16.167], [-4.292, 7.954, 16.331], [-6.473, 6.052, 16.306], [-4.01, 5.459, 16.403], [-4.854, -1.862, 17.667], [-8.986, -5.505, 17.97], [-5.954, 3.474, 17.906], [-10.045, -0.053, 17.863], [-9.086, 3.012, 18.416], [-4.892, 6.534, 18.754], [-7.984, -2.457, 18.453], [-3.861, 1.131, 18.53], [-5.984, -4.855, 19.028], [-1.809, -1.206, 19.005], [-7.039, 0.6, 18.891], [-2.728, 4.118, 19.112], [-9.611, 1.55, 20.686], [-5.501, 4.947, 20.618], [-8.554, -3.927, 20.774], [-4.532, -0.306, 20.709], [-7.557, 3.262, 20.74], [-3.242, 6.893, 20.609], [-6.713, -2.079, 20.597], [-2.404, 1.472, 20.734], [-8.063, -6.734, 20.726], [-3.978, -2.966, 20.568], [-9.069, -1.118, 20.76], [-4.96, 2.317, 20.701], [-6.062, -4.796, 22.333], [-1.867, -1.235, 22.32], [-7.109, 0.671, 22.492], [-2.92, 4.222, 22.43], [-10.258, 0.042, 22.908], [-6.135, 3.678, 22.914], [-9.207, -5.392, 22.751], [-5.027, -1.729, 22.696], [-9.207, 3.005, 23.588], [-5.027, 6.582, 23.314], [-8.143, -2.311, 23.606], [-4.003, 1.244, 23.567]]}}], "notes_on_the_results": {"notes": ["in cell 1 the two interfaces together are rich in the semiconductor's anions, as the search could choose among a face's endings and add atoms; a real contact with fewer to draw on could have another barrier", "the relaxation of cell 1 stopped before it had settled, so those values aren't a fully relaxed interface's", "at electron barriers under 0.18 eV the Fermi level is inside r²SCAN's own conduction band, whose electrons may hold the barrier up", "in its cell the two crystals have mixed, so the interface isn't abrupt: the barrier there is that of the mixed layer found, and not of the contact's own crystal and face, and the interface energy includes the heat of that reaction, as far as this thin cell and short search let it go", "the search could add or remove atoms at the chemical potentials given, as if from a reservoir, and the interface energy includes what that gained; had the two crystals been their only source, with pure elements left over, the same cells would give −1.13 J/m², or less if those elements reacted in turn", "the calculated gap is 0.2 to 0.4 eV narrower than the measured one"]}, "run_times": ["structure search with the learned potential PET-MAD (193 atoms): 1,400 s on 16 vCPUs (AMD EPYC).", "r²SCAN relaxation in our DFT code (193 atoms): 2,550 s on 60 vCPUs (Intel Xeon).", "r²SCAN single point in our DFT code (193 atoms): 1,067 s on 60 vCPUs (AMD EPYC)."]}